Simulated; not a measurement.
{"molecule": "Mg(OH)(OiPr)", "what": "The cross section and rate for the ionisation of hydroxo(isopropoxo)magnesium by electrons, with its polarisability, in the gas", "formula": "C3H8MgO2", "ligands": {"OH": "hydroxo", "OiPr": "isopropoxo"}, "about": "Each species is calculated as one molecule in vacuum, in its lowest form found. Molecules are chosen to fill series, and some have never been made.", "series": ["The ions of M(OH)(OiPr), in the gas", "The ions of Mg(OiPr)X, in the gas", "The ions of Mg(OH)X, in the gas", "The ions of Mg(OH)₂₋ₙ(OiPr)ₙ, in the gas"], "method": {"structure": "The lowest form found of the neutral, a singlet, from starts that the learned potential OrbMol-v2 proposed. It was relaxed in ωB97X-D3(BJ), in PySCF.", "cross_section": "The binary-encounter-Bethe (BEB) model of Kim and Rudd (Phys. Rev. A 50, 3954), a formula with no fitted constant, on the binding and kinetic energies of Hartree–Fock orbitals from PySCF 2.15.1. Those are in def2-TZVP. The level with the largest share (98%) of the orbital that ωB97X-D3(BJ)'s ion lacks is moved to ωB97M-V's vertical ionisation energy, as is any that lies above that, and the others keep Hartree–Fock's energies, which are often too deep. The rates depend strongly on those levels, so they're rougher than the peak. It's the total over all the ions that a collision gives, but leaves out excitation followed by autoionisation. Orbitals of like energies are listed together. Atoms beyond Ne have that basis uncontracted, and SBKJC core potentials, after Huo and Kim (Chem. Phys. Lett. 319, 576). Ionisation from those cores is left out.", "on_G₀W₀'s_levels": "The same sum, on ωB97X-D3(BJ)'s orbitals in that basis, with their binding energies from PySCF's G₀W₀ (density-fitted, by analytic continuation), and with no level moved. Each estimates a band of the photoelectron spectrum, without spin–orbit coupling, though beyond about 20 eV a real band often breaks up into satellites. Levels that DFT puts deeper than 40 eV only keep DFT's energies, and are marked so. A level's make-up is Löwdin's, in the free atoms' orbitals.", "dipole_and_polarisability": "ωB97M-V without its VV10 term, in PySCF, with all electrons in x2c-TZVPPall and diffuse functions. The polarisability is the electronic part alone, from the dipole in small static fields."}, "checks_against_measurements": ["On 13 measured peak cross sections of main-group molecules (etchants, CO2 and halides of Si, Ga, Ge and Sn), BEB on Hartree–Fock's levels is off by a mean of 1.54 Å² (20.6%), and it misses the limits that were set beforehand (20% in values, 50% in their differences, and 85% of those with the right sign). Its mean signed error is -9.8%, and its largest is 3.71 Å². Its differences between related molecules are 38% off, and 10 of the 11 that are clearly not zero have the right sign. On those 13, BEB on G₀W₀'s levels is off by 22.7%, and misses the limits too. On 7 more (alcohols, oxides of nitrogen and C2H2), which are too few to judge, the two are off by 12.5% and 20.6%, or 16.1% and 19.5% with a rough value for SiMe4.", "The rates, and the cross sections away from the peak, aren't checked.", "On 240 measured photoelectron bands up to 20 eV, of 50 small closed-shell molecules with no metal (matched in order), G₀W₀ is off by a mean of 0.24 eV (1.6%) and at most 1.0 eV, which passes the limit of 3% that was set beforehand. On 58 measured first bands of closed shells, many with heavy atoms, G₀W₀ is off by a mean of 0.15 eV (1.3%) and at most 0.5 eV, which passes the limit of 3% that was set beforehand. Radicals' aren't checked.", "On 16 measured polarisabilities (of hydrides, halides, three metallocenes and OsO4), ωB97M-V is off by a mean of 0.31 Å³ (3.6%), which passes the limit of 6% that was set beforehand, as do its trends. It had no case like this one, so this counts as unchecked."], "vertical_ionisation_energy_eV": {"ωB97M-V": 9.38, "PBE0-D3(BJ)": 9.12, "r²SCAN-D4": 8.82, "B2GP-PLYP-D3(BJ)": 9.52, "CCSD(T)": 9.57}, "Hartree–Fock_orbitals_[binding_eV,kinetic_eV,electrons]": [[10.8, 50.5, 4, "moved to the ionisation energy"], [12.2, 55.4, 4], [13.4, 34.4, 4], [14.1, 37.6, 2], [14.2, 26.9, 2], [15.6, 33.8, 2], [16.2, 34.1, 2], [17.1, 38.1, 2], [17.3, 44.4, 2], [20.9, 39.7, 2], [25.0, 35.0, 2], [27.5, 40.8, 2], [33.8, 72.7, 2], [34.8, 67.7, 2], [305.3, 436.0, 6], [557.5, 794.4, 4]], "BEB_cross_section_Å²": {"10 eV": 0.138, "12 eV": 0.611, "15 eV": 1.89, "20 eV": 4.89, "30 eV": 9.37, "50 eV": 13.2, "70 eV": 14.2, "100 eV": 14.0, "200 eV": 11.3, "500 eV": 6.72, "1000 eV": 4.09}, "its_peak": {"eV": 78, "Å²": 14.3}, "BEB_rate_coefficient_for_Maxwellian_electrons_m³_per_s": {"kT = 2 eV": {"value": 3.5e-16, "with_the_methods'_highest_and_lowest_ionisation_energies": [3.2e-16, 4.7e-16]}, "kT = 3 eV": {"value": 2.7e-15, "with_the_methods'_highest_and_lowest_ionisation_energies": [2.6e-15, 3.3e-15]}, "kT = 5 eV": {"value": 1.8e-14, "with_the_methods'_highest_and_lowest_ionisation_energies": [1.7e-14, 2e-14]}, "kT = 10 eV": {"value": 9.4e-14, "with_the_methods'_highest_and_lowest_ionisation_energies": [9.3e-14, 1e-13]}}, "on_G₀W₀'s_levels": {"G₀W₀_levels_[binding_eV,kinetic_eV,electrons,make-up]": [[9.7, 53.7, 4, "70% O 2p"], [11.0, 55.9, 4, "98% O 2p"], [12.6, 34.1, 4, "52% C 2p, 34% H 1s"], [13.3, 38.9, 2, "46% C 2p, 27% O 2p"], [13.6, 27.5, 2, "59% C 2p, 38% H 1s"], [14.5, 32.7, 2, "63% C 2p"], [15.1, 35.0, 2, "53% C 2p, 21% O 2p"], [16.0, 46.6, 2, "61% O 2p"], [16.1, 36.4, 2, "40% C 2p, 33% O 2p"], [18.9, 40.8, 2, "27% H 1s, 25% C 2s"], [22.2, 35.8, 2, "48% C 2s, 33% H 1s"], [24.0, 42.7, 2, "49% C 2s, 22% H 1s"], [29.4, 70.3, 4, "70% O 2s"], [279.4, 435.5, 6, "99% C 1s", "DFT's"], [521.2, 793.8, 4, "100% O 1s", "DFT's"]], "BEB_cross_section_Å²": {"10 eV": 0.0595, "12 eV": 0.619, "15 eV": 2.25, "20 eV": 5.69, "30 eV": 10.6, "50 eV": 14.6, "70 eV": 15.6, "100 eV": 15.2, "200 eV": 12.2, "500 eV": 7.23, "1000 eV": 4.4}, "its_peak": {"eV": 76, "Å²": 15.6}, "BEB_rate_coefficient_for_Maxwellian_electrons_m³_per_s": {"kT = 2 eV": 3.7e-16, "kT = 3 eV": 3.1e-15, "kT = 5 eV": 2e-14, "kT = 10 eV": 1.1e-13}, "agreement": "Its first level, at 9.69 eV, is 3% above ωB97M-V's vertical ionisation energy. Its peak is 9% above that on Hartree–Fock's levels, and its rate at kT = 3 eV is 12% above theirs."}, "in_ωB97M-V": {"dipole_moment_D": 0.35, "mean_polarisability_Å³": 10.1}, "atoms_in_ωB97X-D3(BJ)_Å": "Mg 0.000 0.000 0.000; O 0.548 0.530 -1.586; H 0.868 0.818 -2.433; C -2.047 -2.159 2.504; C -1.116 -0.977 2.778; C -1.856 0.169 3.470; O -0.529 -0.533 1.595; H -1.496 -2.974 2.009; H -2.871 -1.845 1.841; H -2.485 -2.554 3.436; H -0.316 -1.327 3.464; H -2.286 -0.152 4.433; H -1.169 1.008 3.661; H -2.676 0.533 2.828", "run_times": ["ωB97X-D3(BJ) relaxations of a neutral species, with its vibrations, and its single points in four functionals and with spin–orbit coupling, and its ions at that structure, its Hartree–Fock orbitals and its dipole in small fields, in PySCF (14 atoms): 423 s on 8 vCPUs (AMD EPYC).", "ωB97X-D3(BJ) single points of a neutral and its cation, with the neutral's Hartree–Fock orbitals and G0W0 levels, in PySCF (14 atoms): 37 s on 4 vCPUs (Intel Xeon)."]}